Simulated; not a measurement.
{"formula": "HfTiZn", "space_group": "I4mm", "property": "orbital make-up of the electronic states", "method": {"name": "r²SCAN, with Löwdin's projections of the states", "program": "our DFT code", "known_error": "In our tests on 61 crystals, our DFT code and VASP agreed within 0.05 eV on a centre and 1 point on a share nine times in ten, but another choice of orbitals often changes a share by 10 to 60% of itself, and typically moves a centre by 0.1 eV, or by 0.3 for an early metal's d and 0.7 for a metal's p."}, "notes": ["Our DFT code projects the states on free atoms' orbitals, made orthogonal by Löwdin's method, and our own script averages over energy, so counts and shares are approximate.", "A shell's centre is the mean energy of the middle 80% of its filled states, over all its element's atoms, and its marks are the means around their 10% and 90% points. Its count includes its share of the bonds, so a formally empty shell has one too.", "In our tests against measurement (in arXiv:1505.05245 and arXiv:2007.11150), r²SCAN put the d states of Zn and Cd 1.6 to 3.2 eV too high.", "Energies are from the Fermi level, and states are counted down to −17 eV. A shell may have gaps between its marks, so its centre is a mean and needn't be a level. Weight in a distant band can pull a mark far out, and the centre too.", "Densities of states are of both spins, and are converged to about 5%, except beside narrow peaks and in dips. Those at the Fermi level are averaged over about 0.1 eV, so beside a steep edge they take in its tail.", "The rest of the states lies in shells that aren't named, such as most elements' outer s, or in no orbital, as between the atoms. Most metals' empty p shells aren't projected on, so their neighbours' counts and shares take in part of that weight.", "These states are calculated without spin–orbit coupling, which would split Hf 5d."], "caution": "The crystal's structure or ground state is in some doubt; see the notes after the results.", "structure": {"cell": {"a": 3.145, "c": 10.804}, "sites": [["Hf", "2a", 0, 0, 0], ["Ti", "2a", 0, 0, 0.3213], ["Zn", "2a", 0, 0, 0.6731]], "relaxed_in": "r²SCAN", "starting_structure": "a calculated one from the Open Quantum Materials Database"}, "values": {"filled_shells": {"Hf 5d": {"electrons_per_atom": 3.3, "centre_eV": -1.75, "lower_mark_eV": -4.4, "upper_mark_eV": -0.5}, "Ti 3d": {"electrons_per_atom": 3.0, "centre_eV": -1.37, "lower_mark_eV": -3.4, "upper_mark_eV": -0.3}, "Zn 3d": {"electrons_per_atom": 9.9, "centre_eV": -7.34, "lower_mark_eV": -7.5, "upper_mark_eV": -7.2}}, "states_at_the_fermi_level_per_eV_per_atom": 0.82, "mean_states_per_eV_per_atom_in_ranges_from_the_fermi_level": {"−1.5 to 0 eV": 0.94, "−0.3 to 0 eV": 0.7, "0 to 0.3 eV": 0.81, "0 to 1.5 eV": 1.21}, "shares_at_the_fermi_level_percent": {"Ti 3d": 48, "Hf 5d": 28, "Zn 3d": 1, "the rest": 24}, "states_at_the_fermi_level_per_eV_per_atom_of_its_element": {"Hf 5d": 0.68, "Ti 3d": 1.18, "Zn 3d": 0.017}}, "ground_state": {"method": "r²SCAN", "program": "our DFT code", "energy_above_hull_meV_per_atom": 15, "magnetic_order": "none"}, "notes_on_the_results": {"notes": ["Within 1.5 eV of the Fermi level the density of states, per eV and atom and averaged over about 0.1 eV, is highest (2.56) at +1.20 eV. Within 1.5 eV of the Fermi level it is lowest (0.49) at +0.70 eV.", "The remaining notes are on the crystal's structure and ground state.", "Another structure of this formula, one from OQMD in space group P4/nmm, lies 6 meV per atom below the crystal."]}, "run_times": {"this_property": ["Our DFT code, r²SCAN single point with density of states (3 atoms, 12×12×12 k-mesh, 22×22×22 k-mesh for the density of states): 54 s on 4 vCPUs (AMD EPYC)."]}}